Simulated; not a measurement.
{"formula": "Hf2SnP", "space_group": "P6_3/mmc", "property": "orbital make-up of the electronic states", "method": {"name": "r²SCAN, with Löwdin's projections of the states", "program": "our DFT code", "known_error": "In our tests on 61 crystals, our DFT code and VASP agreed within 0.05 eV on a centre and 1 point on a share nine times in ten, but another choice of orbitals often changes a share by 10 to 60% of itself, and typically moves a centre by 0.1 eV, or by 0.3 for an early metal's d and 0.7 for a metal's p."}, "notes": ["Our DFT code projects the states on free atoms' orbitals, made orthogonal by Löwdin's method, and our own script averages over energy, so counts and shares are approximate.", "A shell's centre is the mean energy of the middle 80% of its filled states, over all its element's atoms, and its marks are the means around their 10% and 90% points. Its count includes its share of the bonds, so a formally empty shell has one too.", "Energies are from the Fermi level, and states are counted down to −17 eV. A shell may have gaps between its marks, so its centre is a mean and needn't be a level. Weight in a distant band can pull a mark far out, and the centre too.", "Densities of states are of both spins, and are converged to about 5%, except beside narrow peaks and in dips. Those at the Fermi level are averaged over about 0.1 eV, so beside a steep edge they take in its tail.", "The rest of the states lies in shells that aren't named, such as most elements' outer s, or in no orbital, as between the atoms. Most metals' empty p shells aren't projected on, so their neighbours' counts and shares take in part of that weight.", "These states are calculated without spin–orbit coupling, which would split Hf 5d and Sn 5p.", "The remaining notes are on the crystal's structure and ground state.", "r²SCAN puts grey tin, the reference for Sn, about 0.1 eV per atom too far below white tin, the metal (against the real difference in Mehl et al., arXiv:2010.07168). So a metal's formation energy can be about 0.1 eV too high for each Sn atom, as our fit to measured intermetallics also finds, with a wide scatter. That changes its energy above the hull only where elemental Sn is a competing phase."], "structure": {"cell": {"a": 3.654, "c": 14.17}, "sites": [["Hf", "4f", "1/3", "2/3", 0.5997], ["Sn", "2c", "1/3", "2/3", 0.25], ["P", "2a", 0, 0, 0]], "relaxed_in": "r²SCAN", "starting_structure": "a calculated one, made by putting other elements into a structure from the Materials Project or the Crystallography Open Database and relaxing it with the learned potential PET-OMat"}, "values": {"filled_shells": {"Hf 5d": {"electrons_per_atom": 3.2, "centre_eV": -2.99, "lower_mark_eV": null, "upper_mark_eV": -0.4}, "Sn 5s": {"electrons_per_atom": 1.4, "centre_eV": -7.76, "lower_mark_eV": -9.3, "upper_mark_eV": -4.7}, "Sn 5p": {"electrons_per_atom": 2.8, "centre_eV": -2.76, "lower_mark_eV": -6.0, "upper_mark_eV": -0.9}, "P 3p": {"electrons_per_atom": 3.7, "centre_eV": -4.63, "lower_mark_eV": -6.1, "upper_mark_eV": -3.2}}, "states_at_the_fermi_level_per_eV_per_atom": 0.71, "mean_states_per_eV_per_atom_in_ranges_from_the_fermi_level": {"−1.5 to 0 eV": 0.4, "−0.3 to 0 eV": 0.56, "0 to 0.3 eV": 0.6, "0 to 1.5 eV": 0.45}, "shares_at_the_fermi_level_percent": {"Hf 5d": 69, "Sn 5p": 22, "P 3p": 3, "Sn 5s": 1, "the rest": 5}, "states_at_the_fermi_level_per_eV_per_atom_of_its_element": {"Hf 5d": 0.97, "Sn 5s": 0.042, "Sn 5p": 0.61, "P 3p": 0.096}}, "ground_state": {"method": "r²SCAN", "program": "our DFT code", "energy_above_hull_meV_per_atom": 55, "magnetic_order": "none"}, "notes_on_the_results": {"notes": ["Part of Hf 5d lies far down, among the s bands, which pull its lower mark down to −7.9 eV, so that isn't given as a value.", "Within 1.5 eV of the Fermi level the density of states, per eV and atom and averaged over about 0.1 eV, is highest (0.71) at +0.05 eV. Within 1.5 eV of the Fermi level it is lowest (0.27) at −1.05 eV."]}, "run_times": {"this_property": ["Our DFT code, r²SCAN single point with density of states (8 atoms, 363 k-points, 2,205-point k-mesh for the density of states): 56 s on 4 vCPUs (Intel Xeon)."]}}